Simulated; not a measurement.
{"formula": "NaCoRuCl6", "space_group": "C2", "property": "lattice thermal conductivity", "of": {"temperature_K": 300}, "method": {"name": "the phonons' Boltzmann equation with three-phonon, four-phonon and isotope scattering but none by spins, and wave-like tunnelling between branches, on forces from r²SCAN+U", "program": "The DFT code, phono3py 4.13 and FourPhonon 1.3, with our own scripts for the force constants", "known_error": "Our test against measurement left out runs that failed such a check."}, "notes": ["The crystal is taken as perfectly ordered, and any mixing of its elements on one kind of site, as in a solid solution, would usually lower the conductivity, and greatly if their masses differ widely.", "The forces are those of the antiferromagnetic state that was calculated, at 0 K. Heat that the spins carry is left out, and so is their scattering of phonons. That scattering would lower the lattice's part, above all where the spins are disordered. In our test at 300 K, MnF₂, MnO and MnTe, and NiO and Fe₂O₃ with a U, came out at 0.7 to 1.4 times their measured conductivities, but Cr₂O₃ at 3.4 times.", "An element's sites are numbered in the order in which the structure lists them.", "Wavevectors q are in the reciprocal axes of the conventional cell.", "The remaining notes are on the crystal's structure and ground state.", "The crystal's structure is within 0.1 Å of space group P312.", "r²SCAN+U can choose the wrong magnetic order, or give one to a crystal that really has none.", "With a U, an order of the d orbitals can distort a crystal far more than it really does."], "caution": "Some of these results are doubtful; see the notes after them.", "structure": {"cell": {"a": 6.244, "b": 10.713, "c": 6.134, "beta": 90.52}, "sites": [["Na", "2a", 0, 0, 0], ["Co", "2b", 0, 0.6714, 0.5], ["Ru", "2b", 0, 0.334, 0.5], ["Cl", "4c", 0.1365, 0.4986, 0.7231], ["Cl", "4c", 0.1713, 0.1863, 0.7215], ["Cl", "4c", 0.1858, 0.8249, 0.7211]], "relaxed_in": "r²SCAN+U (U = 2.3 eV on Co)", "starting_structure": "a calculated one from the Alexandria database"}, "values": {"conductivity_W_per_m_K": null}, "ground_state": {"method": "r²SCAN+U", "program": "dft", "energy_above_hull_meV_per_atom": 14, "magnetic_order": "antiferromagnetic"}, "notes_on_the_results": {"notes": ["Those differ slightly, which adds to the error of any difference between the runs, and can by itself fail a check.", "The conductivity isn't settled, since the fitted force constants miss the harmonic forces by 5.1%, where the limit is 5%. That is a failure of the fit, which in a magnet or a metal can come of the electrons changing their state as the atoms move.", "The fitted force constants miss the cubic forces by 27.7%, where the limit is 25%. That is a failure of the fit, which in a magnet or a metal can come of the electrons changing their state as the atoms move. The solution itself came to 1.40 W/(m K), as a mean over directions. That and the figures below may be far off, and count as no values. The force constants were fitted to the forces in 78 randomly displaced supercells, with Born charges found by perturbation theory with PBEsol+U, on the crystal as relaxed in that, with a U of 3.32 eV on Co and 3.5 eV on Ru.", "By direction, the solution came to 1.84 W/(m K) along a, 1.67 along b and 0.70 along c.", "The heat capacity is 1.70 MJ/(m³ K). In displacements as large as classical thermal motion's, the cubic forces are 22% of the harmonic ones. The strongest bonds set that figure, which says little of a loosely held atom. Over all the modes, most of which carry little heat, the phonons' widths are on average 4.0% of their frequencies. Four-phonon collisions make 9% of the scattering of those that carry the heat.", "Half of the heat is carried by phonons below 44 cm⁻¹, and nine tenths below 96, in a spectrum that reaches 325 and whose widest gap runs from 199 to 217. Half is carried by free paths of over 10 nm, in modes that hold 1.4% of the heat capacity. Half is carried by phonons that are faster than 2.0 km/s, and half by those that live longer than 5.0 ps. These medians follow whichever modes still carry the heat, so more scattering can raise them. Those figures are of the mean over directions. In the worst one, half of the heat is carried by modes that hold 0.80% of the heat capacity, and the carriers' velocities have a median component that way of 1.0 km/s, and their lifetimes a median of 5.5 ps. In the best, those are 0.76%, 1.7 km/s and 5.0 ps.", "By frequency, in steps of 20 cm⁻¹ from zero, the shares of the heat are 14, 32, 25, 14, 6, 4 and 2%, with 4% above 140. By branch, counted from the lowest at each wavevector, the first 6 carry 19, 26, 38, 4, 2 and 1%, and the other 21 together 9%.", "These are the 8 modes with the largest shares of the heat on this mesh of 1,210 wavevectors, each with its number of equivalent wavevectors, its frequency, speed and lifetime, and their joint share: branch 3 at q = (1/11, 0, 0), ×2, 21 cm⁻¹, 4.3 km/s, 39 ps, 3.3%; branch 3 at q = (1/11, 1/5, 0), ×4, 34 cm⁻¹, 4.2 km/s, 15 ps, 2.6%; branch 3 at q = (0, 1/5, 0), ×2, 26 cm⁻¹, 4.2 km/s, 23 ps, 2.6%; branch 2 at q = (1/11, 0, 0), ×2, 13 cm⁻¹, 2.6 km/s, 84 ps, 2.5%; branch 3 at q = (0, 0, 1/11), ×2, 15 cm⁻¹, 3.0 km/s, 38 ps, 1.5%; branch 3 at q = (1/11, 1/5, 1/11), ×4, 34 cm⁻¹, 3.6 km/s, 13 ps, 1.4%; branch 2 at q = (1/11, 1/5, 0), ×4, 18 cm⁻¹, 2.3 km/s, 24 ps, 1.2%; branch 3 at q = (0, 1/5, 1/11), ×4, 29 cm⁻¹, 3.8 km/s, 8.9 ps, 1.2%. The modes nearest Γ also stand for the longer waves that the mesh misses, so their shares, and those of the lowest frequencies, depend on the mesh.", "It would be 9% higher without four-phonon scattering, 1% higher with one isotope of each element, and 1% lower by relaxation times, which treat every collision as resisting the flow. Tunnelling between modes gives 15% of it, or 0.21 W/(m K), which is left out of the shares of the heat above. Our own correction for the longest sound waves, which phono3py's mesh samples poorly, gives 9% of the conductivity. In grains of 100 nm, whose walls scatter every phonon, it is 1.18 W/(m K), or 84% as much. That includes 0.21 W/(m K) of tunnelling, which was calculated again with the walls' scattering added to the modes' widths. Of the heat in those grains, tunnelling aside, half is carried below 49 cm⁻¹ and nine tenths below 108, and the lowest three branches carry 80%. With tunnelling, the conductivity within such a grain is 1.50 W/(m K) along a, 1.42 along b and 0.61 along c. Tunnelling isn't calculated again for the mean values without four-phonon scattering and with one isotope of each element, but is held at 0.21 W/(m K).", "By the fitted force constants, the lowest optical mode at Γ is 84 cm⁻¹, with 70% of its kinetic energy on Cl (37% on Cl2 and 19% on Cl1) and 21% on Na; and the lowest mode of the waves that double the cell, at q = (0, 0, 1/2), is 34 cm⁻¹, moving the atoms mostly along b, with 56% of its kinetic energy on Cl (20% on Cl1 and 19% on Cl3), 28% on Ru and 16% on Co. Under 40 cm⁻¹ the fit can be off by tens of cm⁻¹, and can hide a weak instability. A mode can be low because its atoms are heavy, so these shares needn't show which atom is held most loosely.", "A separate calculation of its harmonic spectrum, by frozen waves, found no imaginary mode at its own wavevectors.", "The remaining notes are on the crystal's structure and ground state.", "The crystal's relaxation began in space group P312 with 9 atoms in the primitive cell, and didn't keep that symmetry.", "The crystal has moments on Ru, which has no U, and in our tests on such compounds the gap in r²SCAN+U was typically a third of HSE06's.", "The ground state leaves out spin–orbit coupling, which is strong on Ru, and can change or remove the moments, and with them the order and any gap."]}, "run_times": {"this_property": ["Drawing of randomly displaced supercells: 1 s on 4 vCPUs (AMD EPYC).", "r²SCAN+U single point, with its SCF unconverged, 8 runs (spin-polarised): from 7.5 min (90 atoms, 4 k-points) to 72 min (90 atoms, 12 k-points) on 16 vCPUs, summing to 3.8 h.", "r²SCAN+U single point, 9 runs (spin-polarised): from 12 min (54 atoms, 2×2×2 k-mesh) to 1.9 h (90 atoms, 12 k-points) on 32 vCPUs, summing to 6.7 h.", "r²SCAN+U single point (90 atoms, 3 k-points, spin-polarised): 26 min on 16 vCPUs (Intel Xeon).", "r²SCAN+U single point, 72 runs (spin-polarised): from 28 s (54 atoms, 2×2×2 k-mesh) to 14 min (90 atoms, 6 k-points) on 16 vCPUs, summing to 5.3 h.", "PBEsol+U single point, 4 runs (18 atoms, spin-polarised): from 12 s to 17 s (both of those: 18 k-points, light settings) on 4 vCPUs (AMD EPYC), summing to 61 s.", "PBEsol+U single point (18 atoms, 108 k-points, spin-polarised): 28 s on 16 vCPUs (Intel Xeon).", "PBEsol+U search for the lowest filling of the orbitals, 2 runs (18 atoms, 8 k-points, spin-polarised, light settings): 30 s to 4.8 min each on 4 vCPUs.", "PBEsol+U relaxation (18 atoms, 24 k-points, spin-polarised, 8 steps): 20 s on 16 vCPUs (AMD EPYC).", "PBEsol+U single point with band energies, 2 runs (18 atoms, 108 k-points, spin-polarised): 29 s (bands at 53 k-points) and 36 s (bands at 26 k-points) on 16 vCPUs (Intel Xeon).", "PBEsol+U DFPT permittivity and Born charges with their ground state (18 atoms, 36 k-points, 144-point k-mesh for the field's response in a reduced basis, spin-polarised): 3.8 min on 16 vCPUs (Intel Xeon).", "phono3py and FourPhonon, phonon Boltzmann transport with three-phonon scattering and randomly sampled four-phonon processes, after a fit of force constants to given forces (9 atoms, 1,210 three-phonon q-points): 7.8 min on 16 vCPUs (AMD EPYC).", "Together these used 369 vCPU-hours."]}}